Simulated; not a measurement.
{"formula": "NpCm2O6", "space_group": "P-3m1", "property": "magnetic ordering temperature, exchange couplings and magnons", "method": {"name": "r²SCAN linear response, with a classical Monte Carlo", "program": "The DFT code and UppASD 6.0.2", "known_error": "Our tests had too few crystals with such spins to give its error, but a weak ferromagnet's temperature can be over ten times too high."}, "notes": ["These values belong to the calculated collinear order, which may well not be the real one, and another order would have others.", "Because of the f moments of Cm and Np, none of the figures below is given as a value.", "The spins are turned slightly, with all the electrons free to relax, and the energy is mapped on E = −Σ J e·e over pairs of unit vectors, so a positive J favours parallel spins.", "The response is on a k-mesh of 845 points, with 102 empty bands and a smearing of 0.1 eV.", "The response leaves out the U with which the crystal was relaxed.", "The Curie–Weiss temperature is much rougher than an ordering temperature, and can have the wrong sign where couplings compete.", "An element's sites are numbered as they come in the structure.", "The remaining notes are on the crystal's structure and ground state.", "One compound that might be among its lowest competing phases, Np₄Cm₆O₁₉ (structure by analogy, space group Cm, with 29 atoms in its primitive cell), went uncalculated, so the energy above the hull may be too low.", "Nearly all the compounds of Cm from which the hull is built are copies of like elements' compounds, so a missing competing phase is likelier than usual.", "The ground state's moments on neptunium are the spins alone, without the orbital moments that spin–orbit coupling brings. The real moments on neptunium, and their order, may be quite different, or they may vanish.", "r²SCAN+U can choose the wrong magnetic order, or give one to a crystal that really has none."], "caution": "Some of these results are doubtful; see the notes after them.", "values": {"curie_temperature_K": null}, "structure": {"cell": {"a": 3.891, "c": 9.153}, "sites": [["Np", "1a", 0, 0, 0], ["Cm", "2d", "1/3", "2/3", 0.3333], ["O", "2c", 0, 0, 0.2274], ["O", "2d", "1/3", "2/3", 0.0676], ["O", "2d", "1/3", "2/3", 0.59]], "relaxed_in": "r²SCAN+U (U = 1 eV on Np)", "starting_structure": "a guess, made by putting other elements into another crystal's structure, with its cell estimated from like compounds, by learned potentials and a fit to DFT's volumes"}, "ground_state": {"method": "r²SCAN+U", "program": "dft", "energy_above_hull_meV_per_atom": 0, "magnetic_order": "ferromagnetic", "kind_of_order_is_decided_in_this_method": false}, "notes_on_the_results": {"notes": ["An oxide or a halide without a gap is often a false metal, whose couplings can be far from the real crystal's.", "In this calculation it is a metal. Its spins are Np 1.79 and Cm 6.60 μB, with what they induce around them. The moment on O1 (0.11 μB) counts as induced, and not as a spin. Spin–orbit coupling is left out, and the functional describes the f moments of Cm and Np badly, so what follows may be far from the truth.", "The chief couplings in meV, each with the first atom's number of such neighbours: Np–Cm +7.6 (6 at 3.79 Å), +0.40 (6 at 5.43 Å); Cm–Cm −1.6 (2 at 3.79 Å), −1.0 (1 at 3.79 Å), +2.2 (4 at 3.89 Å), +1.0 (2 at 3.89 Å), +1.6 (3 at 5.43 Å); Np–Np +12.7 (4 at 3.89 Å), +5.2 (2 at 3.89 Å). They are chosen by strength, number and nearness, and the strongest left out is Np–Np +1.1 (2 at 6.74 Å), 0.0 (4 at 6.74 Å).", "All of one atom's couplings add up to: Np +117, Cm +37.2 meV. The model fades them out between 7 and 14 Å, and each sum is of the faded ones, though the chief couplings are given whole. Pairs that the crystal's symmetry relates have different couplings in this order, which no Heisenberg model on a rigid lattice would give. One cause may be that the order strains the cell, so that the pairs' lengths differ from those listed by up to 0.03 Å. The couplings are therefore averaged for all but the magnons, and then add up to: Np +117, Cm +37.2 meV.", "In the model this order is stable against every small turn, so no spiral, canting or other order lies lower.", "In a classical Monte Carlo (UppASD) it orders at 214 K, against 324 K in mean field. The Curie–Weiss temperature is +104 K.", "Magnons, by UppASD's linear spin-wave theory without anisotropy: their band is 170 meV wide, and the stiffness D of ħω = Dq² is 57 meV Å², the geometric mean of three principal values that run from 30 to 97. That is an exchange stiffness A of 2.9 pJ/m. The higher magnons would be broadened by the electrons' spin flips.", "The remaining notes are on the crystal's structure and ground state.", "The magnetic order is undecided, since the lowest states are too close to rank with confidence.", "An order of the f orbitals strains the crystal by up to 0.8% and shifts atoms by up to 0.02 Å, which is averaged out in the structure that is given.", "The crystal comes out as a metal with its U, which suits insulators: a U favours moments, and an order of charges or orbitals that would open a gap can be missed."]}, "run_times": {"this_property": ["r²SCAN single point (9 atoms, 120 k-points, spin-polarised, light settings): 64 s on 4 vCPUs (Intel Xeon).", "r²SCAN single point with exchange couplings (9 atoms, 845 k-points, spin-polarised): 23 min on 16 vCPUs (AMD EPYC).", "UppASD, classical Heisenberg Monte Carlo temperature scan with the model's ground state and spin waves (3 spins and 456 couplings per cell, supercells of some thousands of spins): 26 s on 16 vCPUs (AMD EPYC).", "Together these used 6.4 vCPU-hours."]}}